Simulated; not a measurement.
{"formula": "FeSb2O4", "space_group": "P4_2/mbc", "property": "relaxed structure and ground state", "method": {"name": "r²SCAN+D4", "program": "dft", "in_general": "The crystal is relaxed with density functional theory in a plane-wave PAW code, using r²SCAN+D4, with spin. That is r²SCAN, a meta-GGA functional, with the D4 correction for dispersion forces. DFT starts from a learned potential's guess (PET-MAD or PET-OMat) where that lies near the starting structure, and from the starting structure too where the guess goes far. A few collinear magnetic orders are tried wherever a moment survives, and the relaxation keeps the starting symmetry unless such an order lowers it. All this is at 0 K, for perfectly ordered crystals, without zero-point energy, spin–orbit coupling or a Hubbard U. D4 adds an attraction between pairs of atoms, whose strength goes by their elements, their numbers of neighbours and their estimated charges, and a term for triples. For many elements the pairs' strength can change abruptly with the number of neighbours, which put steps of up to 40 meV per atom in the energies of their measured crystals as we scaled the cells. Such steps turned up with Be, Na, Mg, K, Ca, Cr, Mn, Fe, Co, Ni, Rb, Sr, Tc, Ru, Pd, In, Sn, Cs, Ba, Eu, Re, Os, Tl and Pb, though seldom with some of them. Smaller ones, of up to about 7 meV per atom, also turned up with some of the other elements, most often Mo and W."}, "notes": ["The dispersion term of r²SCAN+D4 can change abruptly with an atom's number of neighbours. As we scaled measured crystals' cells, this put steps of up to 39 meV per atom in the energies of some with Fe. We didn't check this crystal or its elements' references for such a step. One could make its cell and energy wrong."], "values": {"volume_Å3_per_atom": 15.47, "density_g_per_cm3": 5.57, "formation_energy_eV_per_atom": -1.416, "band_gap_eV": 0.15, "least_direct_gap_eV": 0.15, "magnetic_order": "antiferromagnetic", "net_spin_moment_μB_per_formula_unit": 0.0, "largest_atomic_spin_moment_μB": 3.41}, "structure": {"cell": {"a": 8.601, "c": 5.858}, "sites": [["Fe", "4d", 0, 0.5, 0.25], ["Sb", "8h", 0.1644, 0.1741, 0], ["O", "8g", 0.1777, 0.6777, 0.25], ["O", "8h", 0.14, 0.3995, 0]], "relaxed_in": "r²SCAN+D4", "starting_structure": "a measured one from the Crystallography Open Database", "before_relaxation": {"space_group": "P4_2/mbc", "cell": {"a": 8.59, "c": 5.913}, "sites": [["Fe", "4d", 0, 0.5, 0.25], ["Sb", "8h", 0.1659, 0.1764, 0], ["O", "8g", 0.1794, 0.6794, 0.25], ["O", "8h", 0.1412, 0.3982, 0]]}}, "measured": ["Measured at an unlisted temperature: a = 8.590 Å and c = 5.913 Å (Tschermaks Mineralogische und Petrographische Mitteilungen 22, 236, 1975; COD 9009583). The relaxed volume is 0.7% smaller. In the measured cell, the relaxed fractional coordinates put every atom within 0.03 Å of its measured place."], "notes_on_the_results": {"notes": ["Relaxed FeSb₂O₄: space group P4_2/mbc, 28 atoms in the primitive cell, 15.47 Å³ per atom, 5.57 g/cm³", "Neighbours: Fe has 6 O (4 at 2.08 and 2 at 2.16 Å) [FeO₆ octahedron, angles 83 to 97°]. Sb has 3 O (1 at 1.95 and 2 at 2.00 Å) [SbO₃ trigonal pyramid]. O1 has 2 Sb at 2.00 Å and 1 Fe at 2.16 Å. O2 has 1 Sb at 1.95 Å and 2 Fe at 2.08 Å. The shortest Fe–Fe distance is 2.93 Å, Fe–Sb 3.46 Å and Sb–Sb 3.53 Å.", "Formation energy: −1.416 eV per atom, from ferromagnetic bcc Fe (space group Im-3m), rhombohedral Sb (space group R-3m) and O₂ molecules.", "Magnetism: undecided, since the lowest states are too close to rank with confidence. One has a net moment of 2.0 μB per formula unit, and the results here are for another, which is antiferromagnetic, with no net moment. Spins are opposed in all of the Fe–Fe pairs at 2.93 Å. The spins form alternating (001) layers, 2.9 Å apart. The moments within atomic spheres, whose radii are about 0.4 of each atom's shortest bond and so grow with it, are Fe ±3.41 μB.", "This is the lowest state found from 11 collinear starts. On the structure to which parallel spins first relaxed, rougher runs with fewer k-points give the states these energies in meV per Fe, by the share of Fe–Fe pairs that are opposed: half at 2.92 Å and half at 5.96 Å, −5.6; parallel, 0; none at 2.92 Å and all at 5.96 Å, +0.3; none at 2.92 Å and half at 5.96 Å, +4.6; this order (all at 2.92 Å and none at 5.96 Å), +9.2. With each relaxed and with the full k-points, this state lies 17.7 meV per Fe below parallel spins. The order that is lowest in the list ends 0.7 meV per Fe above this one. The list leaves out further states, from +13.4 up.", "This order ends lower than in the list, after a relaxation that strains the crystal by up to 2.0% and shifts atoms by up to 0.09 Å.", "Band gap (r²SCAN+D4): 0.15 eV, direct, at Γ."]}, "run_times": {"this_calculation": ["The learned potential PET-OMat, first guess at the structure, which DFT may not use (28 atoms): 13 s on 4 vCPUs (AMD EPYC).", "r²SCAN+D4 single point, 2 runs (28 atoms): 12 s (54 k-points, light settings) and 38 s (24 k-points, spin-polarised) on 4 vCPUs (AMD EPYC).", "r²SCAN+D4 single point, 7 runs (spin-polarised): from 11 s (28 atoms, 54 k-points, light settings) to 1.8 min (28 atoms, 192 k-points) on 16 vCPUs, summing to 3.9 min.", "r²SCAN+D4 relaxation (28 atoms, 90 k-points, spin-polarised, 12 steps): 7.6 min on 16 vCPUs (Intel Xeon).", "r²SCAN+D4 relaxation (28 atoms, 250 k-points, spin-polarised, 8 steps): 20 min on 32 vCPUs (AMD EPYC).", "r²SCAN+D4 single point, 9 runs (spin-polarised): from 19 s (28 atoms, 72 k-points, light settings) to 1.9 min (56 atoms, 32 k-points, light settings) on 16 vCPUs, summing to 7.5 min.", "r²SCAN+D4 single point (28 atoms, 48 k-points, spin-polarised, light settings): 36 s on 4 vCPUs (AMD EPYC).", "r²SCAN+D4 relaxation, with its SCF unconverged (28 atoms, 250 k-points, spin-polarised, 1 step): 7.6 min on 16 vCPUs (Intel Xeon).", "r²SCAN+D4 relaxation, 4 runs (spin-polarised): from 1.8 min (28 atoms, 175 k-points, 7 steps) to 5.4 min (56 atoms, 64 k-points, 15 steps) on 16 vCPUs, summing to 14 min.", "r²SCAN+D4 single point with band energies, 2 runs (28 atoms, 90 k-points, spin-polarised): 22 s (bands at 3 k-points) and 48 s (bands at 54 k-points) on 16 vCPUs (AMD EPYC).", "Together these used 22 vCPU-hours."]}}